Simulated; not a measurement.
{"formula": "Pd2As", "space_group": "Cmc2_1", "property": "optical response and colour of a metal", "method": {"name": "r²SCAN", "program": "dft", "known_error": "In our tests on 21 metals, its reflectance near 633 nm missed the measured one by 4 percentage points in the median, but by 19 to 28 in copper, TiN and AuAl₂, and in an earlier test by 38 in VN."}, "notes": ["The spectrum is that of independent particles, without local fields or spin–orbit coupling. The free electrons' damping isn't calculated, but taken as 0.1 eV. The transitions between bands are smeared by 0.1 eV, and their lifetimes, which would smooth peaks and dips, are left out.", "A reflectance is a flat surface's at normal incidence, and the colour is that of its mirror reflection in daylight. They and ε are means over polarisations. The film is free-standing and has that mean ε, and the sunlight is AM1.5G. The sphere is far smaller than the wavelength, and a value for a range is a mean over photon energy.", "The lowest plasmon is taken as the first energy at which ε₁ rises through zero with an ε₂ under 2, or under 5 if that zero is sharp. The strongest peak of energy loss can lie far higher. Over 8 eV ε₁ often grazes zero, so the plasmon can be many eV wide, and another zero could have counted. Its energy hasn't been tested against measurement."], "structure": {"cell": {"a": 3.384, "b": 16.879, "c": 6.575}, "sites": [["Pd", "4a", 0, 0.04, 0], ["Pd", "4a", 0, 0.1677, 0.3727], ["Pd", "4a", 0, 0.3233, 0.5218], ["Pd", "4a", 0, 0.4161, 0.159], ["As", "4a", 0, 0.2016, 0.7533], ["As", "4a", 0, 0.4414, 0.7866]], "relaxed_in": "r²SCAN", "starting_structure": "a measured one from the Crystallography Open Database"}, "values": {"unscreened_plasma_energy_of_free_electrons_eV": 2.94, "least_unscreened_plasma_energy_over_polarisations_eV": 2.89, "polarisation_of_plasmon_and_onset": "none, as they are those of the mean ε", "lowest_plasmon_eV": 17.73, "interband_onset_eV": null, "reflectance_percent": {"450 nm": 55, "550 nm": 55, "633 nm": 59, "650 nm": 60}, "permittivity_at_633_nm": {"ε1": -4.6, "ε2": 20}, "interband_ε2": {"0.5 eV": 89, "0.75 eV": 57, "1 eV": 43, "1.25 eV": 40, "1.5 eV": 30, "2 eV": 20, "3 eV": 11, "5 eV": 6.7}, "plasmonic_quality_−ε1/ε2_at_633_nm": 0.23, "colour_CIELAB": {"L*": 80, "a*": 1, "b*": 1, "C*": 2}, "sunlight_absorbed_by_an_opaque_piece_percent": 39, "daylight_through_a_10_nm_film_percent": 24, "width_of_hyperbolic_range_eV": 0.0, "absorption_of_a_small_sphere_in_water_um2_per_um3": {"400 to 700 nm": 18, "700 to 1350 nm": 4.4}, "mean_interband_ε2_from_800_to_2500_nm": 49}, "ground_state": {"method": "r²SCAN", "program": "dft", "energy_above_hull_meV_per_atom": 1, "magnetic_order": "none"}, "notes_on_the_results": {"notes": ["The free electrons' plasma energy is 2.94 eV (3.0 along a, 3.0 along b and 2.9 along c). The mean ε₁ first rises through zero at 3.71 eV, but with an ε₂ of 8.7 that is too damped to count as a plasmon. The lowest zero that is sharp, or has little loss, is the plasmon at 17.73 eV.", "The mean ε₂ of the transitions between bands is already over 1 at 0.3 eV, the lowest energy that is looked at, so no onset is given. A clear window, in which it stays under 1 just above the plasmon, is looked for only where the plasmon lies under 5 eV.", "At 633 nm, depending on the polarisation, it reflects 61% along a, 57% along b and 59% along c, a contrast of 4 points.", "The absorption of a small sphere of it in water has no strong, clear peak between 0.5 and 5 eV, but rises to 64 μm² per μm³ by 5 eV. The sphere's plasmon needs ε₁ near −3.5 and a small ε₂.", "From 4.54 eV to 6.12 eV, ε₁ is negative for one polarisation and positive for another, and that is the widest of several such stretches. But to count as hyperbolic it has to be larger in size than ε₂ in both, and no such range is 0.05 eV wide. Within that stretch it comes nearest at 4.80 eV, where ε is 0.90 + 7.0i along a, −1.3 + 6.7i along b and −1.1 + 7.9i along c."]}, "run_times": {"this_property": ["r²SCAN single point with independent-particle optics (12 atoms, 320 k-points, 97 empty bands): 79 min on 4 vCPUs (AMD EPYC)."]}}